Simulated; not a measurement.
{"formula": "ZrV2", "space_group": "Fd-3m", "property": "relaxed structure and ground state", "method": {"name": "LDA", "program": "dft", "in_general": "The crystal is relaxed with density functional theory in a plane-wave PAW code, using LDA, the local density approximation, with spin. DFT starts from a learned potential's guess (PET-MAD or PET-OMat) where that lies near the starting structure, and from the starting structure too where the guess goes far. A few collinear magnetic orders are tried wherever a moment survives, and the relaxation keeps the starting symmetry unless such an order lowers it. All this is at 0 K, for perfectly ordered crystals, without zero-point energy, spin–orbit coupling, a Hubbard U or long-range dispersion forces.", "caveats": ["Its PAW files were made for PBE, and in tests two programs' LDA formation energies typically differed by 0.01 eV per atom, and by 0.02 in oxides."]}, "values": {"volume_Å3_per_atom": 15.42, "density_g_per_cm3": 6.93, "formation_energy_eV_per_atom": 0.047, "band_gap_eV": 0.0, "magnetic_order": "none"}, "structure": {"origin_choice": 2, "cell": {"a": 7.179}, "sites": [["Zr", "8a", 0.125, 0.125, 0.125], ["V", "16d", 0.5, 0.5, 0.5]], "relaxed_in": "LDA", "starting_structure": "a measured one from the Crystallography Open Database", "before_relaxation": {"space_group": "Fd-3m", "origin_choice": 2, "cell": {"a": 7.439}, "sites": [["Zr", "8a", 0.125, 0.125, 0.125], ["V", "16d", 0.5, 0.5, 0.5]]}}, "measured": ["Measured at an unlisted temperature: a = 7.439 Å (Physica Status Solidi, Sectio A: Applied Research 31, 655, 1975; COD 1539828). The relaxed volume is 10.1% smaller."], "notes_on_the_results": {"notes": ["Relaxed ZrV₂: space group Fd-3m, 6 atoms in the primitive cell, 15.42 Å³ per atom, 6.93 g/cm³", "Neighbours: Zr has 12 V at 2.98 Å and 4 Zr at 3.11 Å. V has 6 V at 2.54 Å and 6 Zr at 2.98 Å [icosahedron].", "Formation energy: 0.047 eV per atom, from ω-Zr (space group P6/mmm; LDA puts this form 15 meV per atom lower than hcp Zr) and bcc V (space group Im-3m).", "Magnetism: no moments. No lower state came from starting with parallel or opposed spins.", "Band gap (LDA): none, so it is a metal. The density of states at the Fermi level, averaged over about 0.1 eV, is 1.55 per eV per atom."]}, "run_times": {"this_calculation": ["LDA single point, 12 runs: from 3 s (6 atoms, 7×7×7 k-mesh, light settings) to 57 s (12 atoms, 216 k-points, spin-polarised, light settings) on 4 vCPUs, summing to 2.5 min.", "LDA relaxation (6 atoms, 432 k-points, 4 steps): 11 s on 4 vCPUs (Intel Xeon).", "LDA single point with band energies (6 atoms, 8×8×8 k-mesh, bands at 96 k-points): 16 s on 4 vCPUs (Intel Xeon).", "Together these used 12 vCPU-minutes."]}}